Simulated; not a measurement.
{"formula": "YZrRu", "space_group": "P-62m", "property": "Bader charges", "method": {"name": "r²SCAN, with Bader's analysis of the density", "program": "our DFT code", "known_error": "In our tests on over 100 crystals, our DFT code's and VASP's mean charges of an element differed by 0.01 e in the median, and by about 0.3 e at most, in perchlorates, where our DFT code's match a calculation with all the electrons."}, "notes": ["Sites are numbered by element in the order of the structure's list, and are given only where an element's atoms differ by 0.05 e or more.", "A Bader charge is not an oxidation state: in a salt it's usually smaller, and in an alloy it also counts how the atoms share the space.", "Our own script averages the atoms' charges, and gives any maximum of the density on a bond between two like atoms of a non-metal or metalloid to those atoms.", "Electrons between the atoms, as in an electride, count as an atom's unless the density has a maximum there."], "values": {"mean_charges_e": {"Y": 1.5, "Zr": 0.99, "Ru": -2.49}, "charges_of_unlike_sites_e": {"Ru1": -2.72, "Ru2": -2.38}, "mean_basin_volumes_Å3": {"Y": 16.4, "Zr": 17.8, "Ru": 31.6}}, "structure": {"cell": {"a": 7.017, "c": 4.624}, "sites": [["Y", "3f", 0.4164, 0, 0], ["Zr", "3g", 0.7434, 0, 0.5], ["Ru", "1a", 0, 0, 0], ["Ru", "2d", "1/3", "2/3", 0.5]], "relaxed_in": "r²SCAN", "starting_structure": "a calculated one from the Alexandria database"}, "ground_state": {"method": "r²SCAN", "program": "our DFT code", "energy_above_hull_meV_per_atom": 142, "magnetic_order": "none"}, "run_times": {"this_property": ["Our DFT code, r²SCAN single point with Bader charges (9 atoms, 539 k-points): 60 s on 4 vCPUs (Intel Xeon)."]}}